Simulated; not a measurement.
{"property": "adsorption energy", "adsorbate": "Si(OEt)4", "adsorbate_name": "tetraethoxysilane", "adsorbate_formula": "C8H20O4Si", "surface": "α-quartz SiO₂(0001) with 9.7 geminal silanols per nm²", "series": ["Adsorption of the compounds SiX4 on α-quartz SiO₂(0001) with 9.7 geminal silanols per nm², changing the ligands", "Adsorption of Si(OEt)4 on hydroxylated SiO₂, changing its form and face"], "definition": "The energy of the slab with one adsorbate, less those of the relaxed clean slab and the free adsorbate, so that a negative one means binding. It has no zero-point, thermal or spin–orbit term.", "method": "Plane-wave PAW DFT, with a dipole correction and Gaussian smearing of 0.01 eV, extrapolated to none. r²SCAN+rVV10 relaxed the slabs at a cutoff of 570 eV with the Γ point. rev-vdW-DF2, RPBE-D3, HSE06-D3 and ωB97M-V are self-consistent single points on those structures, at 510 eV (570 for ωB97M-V). D3 is the dftd3 library's, with zero damping for RPBE and Becke–Johnson damping for HSE06. The free adsorbate is in a box, at Γ, relaxed from a conformer that the learned potential OrbMol chose. The DFT code's cutoffs are the middle of a smooth edge, and its single points have its search for lower electronic states. The slab's runs have no spin, and that with the adsorbate was tested for a magnetic state.", "slab": "The slab was cut from the bulk crystal, with five planes of Si. Its lowest layers are held at the bulk's places, and their cut bonds are capped with OH. Its top was annealed with the learned potential PET-MAD-S 1.6, and r²SCAN+rVV10 then chose among several forms. Its cell has 35 Si, 84 O and 28 H, and one adsorbate on one side, which is 0.70 per nm².", "search": "The learned potential PET-MAD with D3 and another learned potential proposed poses from 240 starts and 48 further moves. DFT took a few steps in 10 trials, and went on to relax 4. The search was for the whole molecule, and didn't look for its reactions, whose products may lie much lower. Starts were put in contact, so a barrier may lie between the gas and a structure here.", "known_errors": "Against 14 measured energies of small molecules on hydroxylated silica, r²SCAN+rVV10 failed our check. It missed them by 0.51 eV on average (95% of their mean), mostly binding too strongly, and changes between like cases by 0.30 eV (326%). The other methods' errors in the energies were 83% in rev-vdW-DF2, 78% in RPBE-D3, 101% in HSE06-D3 and 93% in ωB97M-V. All but one of those cases set a powder against the best site of a small patch of glass, which has deep hollows and strained Si. They leave out additions across a Si–O bond, by a rule made after the first results. On quartz, the one crystal, r²SCAN+rVV10's error was 5%. None of those adsorbates had Si. In 76 adsorptions of molecules on silicon and, less often, its oxide and nitride, mostly weak ones, the mean differences from our values corrected to CCSD(T) were 8% (0.05 eV) for r²SCAN+rVV10, 10% for rev-vdW-DF2, 12% for ωB97M-V, 15% for RPBE-D3 and 17% for HSE06-D3. In 70 random cases, two searches that were at least as thorough as this one differed by over 0.05 eV in five (by up to 1.2 eV, or about 50%), and in a sixth only one of them found a minimum with the molecule whole. So a lower structure is missed in a few per cent or more. In 25 cases, 1.3 to 2 times the area moved the energy by 0.02 eV on average (1%), and 0.19 at most. In 27 cases on nine crystalline faces, a slab half as thick again moved it by 0.01 eV on average (1%) and 0.08 at most, but on rutile TiO₂(110) the thickness moved it by up to 0.3 eV (12%).", "adsorption_energy_eV": {"r²SCAN+rVV10": -0.89, "rev-vdW-DF2": -0.74, "RPBE-D3": -0.7, "HSE06-D3": -0.85, "ωB97M-V": -0.88}, "agreement": "The 5 functionals agree on the sign. They span 0.19 eV, or 21% of r²SCAN+rVV10's value.", "log10_of_the_desorption_rate_per_s": {"about": "Only an estimate, which takes the binding energy for the barrier. Its prefactor of 1e16 per second is assumed, and could be off by two or three powers of ten. Each 0.1 eV of error in the energy is about another, and r²SCAN+rVV10 mostly binds too strongly, so the true rate is probably higher, and may lie outside the range. A reaction may come first.", "150 °C": {"r²SCAN+rVV10": 5, "range_over_the_functionals": [5, 8]}, "300 °C": {"r²SCAN+rVV10": 8, "range_over_the_functionals": [8, 10]}}, "in_r²SCAN+rVV10": {"geometry": {"about": "A bond here is a distance within 0.4 Å of the sum of two covalent radii, or 0.3 Å with H.", "binding": "No atom of it is within bonding distance of the surface. It accepts 2 hydrogen bonds.", "hydrogen_bonds_ang": [{"surface O–H···O": 1.71}, {"surface O–H···O": 1.74}], "height_of_its_lowest_C_over_the_outermost_O_ang": 2.1, "its_most_changed_bonds_free_and_adsorbed_ang": {"C–O": [[1.427, 1.451], [1.427, 1.442], [1.427, 1.436], [1.427, 1.433]], "Si–O": [[1.625, 1.609], [1.625, 1.639], [1.625, 1.618], [1.625, 1.629]]}, "largest_move_in_the_slab_but_for_H_ang": {"O": 0.52}, "shortest_distance_to_its_periodic_images_ang": 5.71}, "parts_of_the_energy_eV": {"straining_the_slab": 0.52, "straining_the_adsorbate": 0.1, "between_its_periodic_images_without_the_slab": -0.01, "joining_the_two_in_those_shapes": -1.5}, "rVV10's_term_within_the_whole_eV": -0.51, "bader_charges_e": {"net_on_the_adsorbate's_atoms": 0.06, "at_its_closest_bonds_before_and_after": {"surface H (which had bonds to 1 O)": [0.64, 0.67], "adsorbate O (which had bonds to 1 C and 1 Si)": [-1.42, -1.4]}}, "dipole_of_the_free_adsorbate_debye": 0.01, "shift_of_the_vacuum_level_on_adsorption_eV": -0.87, "other_relaxed_structures": [{"binding": "No atom of it is within bonding distance of the surface. It accepts 2 hydrogen bonds.", "energy_from_the_same_zero_eV": -0.84}], "structure": {"about": "In Å, from the slab's nearest atom, with z along the outward normal.", "cell_ang": [[12.878, 0.0, 0.0], [-6.439, 11.153, 0.0], [0.0, 0.0, 33.0]], "adsorbate": ["Si -1.83 -0.75 2.29", "C -1.86 0.93 5.85", "C -1.28 0.00 4.81", "O -2.22 -0.12 3.73", "H -2.81 0.55 6.22", "H -2.03 1.92 5.42", "H -1.17 1.03 6.69", "H -1.10 -0.99 5.23", "H -0.33 0.39 4.43", "C -5.60 -1.10 1.38", "C -4.36 -1.72 1.97", "O -3.21 -1.00 1.47", "H -6.49 -1.67 1.66", "H -5.72 -0.07 1.71", "H -5.53 -1.10 0.29", "H -4.37 -1.66 3.07", "H -4.26 -2.76 1.68", "C -0.66 2.62 1.98", "C -1.47 1.65 1.16", "O -0.98 0.30 1.36", "H -0.78 2.43 3.05", "H 0.40 2.55 1.72", "H -0.99 3.64 1.77", "H -2.54 1.69 1.42", "H -1.39 1.86 0.09", "C -0.96 -4.40 1.95", "C -0.52 -3.02 1.53", "O -0.94 -2.07 2.53", "H -2.05 -4.47 1.94", "H -0.56 -5.15 1.26", "H -0.59 -4.62 2.95", "H 0.57 -2.95 1.46", "H -0.95 -2.75 0.56"], "nearest_atoms_of_the_slab": ["H 0.00 0.00 0.00", "H -3.12 -0.80 -0.26", "H 0.24 -4.91 -0.97", "H 0.80 1.85 -0.96", "O -2.16 1.62 -2.35", "O -3.38 -3.56 -0.62", "H -4.32 -3.46 -0.82", "H 1.54 -2.99 -0.99", "O 0.58 0.22 -0.76", "O -5.83 -1.49 -2.34", "O -2.95 -0.59 -1.20", "O -8.01 -1.53 -0.85", "O -1.56 -5.36 -1.32", "O 1.19 -4.71 -0.88", "H -7.67 0.23 -0.96", "O -1.26 -3.08 -2.28", "H -1.98 -6.19 -1.02", "H -5.28 1.54 -0.83", "O -4.33 1.73 -0.84", "O -0.62 4.85 -0.83", "H -1.58 4.67 -0.89", "O 1.11 2.77 -1.10", "Si -7.07 -2.41 -1.86", "O 1.93 -2.09 -1.07", "O -6.34 -3.65 -1.13", "Si -3.46 0.78 -1.86", "Si -2.44 -4.09 -1.83", "O -7.25 1.10 -1.13"]}}, "orbital_levels_from_the_vacuum_eV": {"about": "A thin slab's edges differ from a thick crystal's, and may be those of either face. An empty level within 1.2 eV of the vacuum is left out.", "r²SCAN+rVV10": {"clean_slab_over_the_whole_zone": {"highest_filled": -8.37, "lowest_empty": -1.91}, "free_adsorbate": {"highest_filled": -6.66}, "with_the_adsorbate_on_the_mesh": {"highest_filled": -6.99, "shares_of_those_on_the_adsorbate": [0.98]}}, "HSE06": {"clean_slab_over_the_whole_zone": {"highest_filled": -9.29, "lowest_empty": -1.64}, "free_adsorbate": {"highest_filled": -7.52}, "with_the_adsorbate_on_the_mesh": {"highest_filled": -7.83, "shares_of_those_on_the_adsorbate": [0.98]}}}, "runs_below": "They are those on the slab with its adsorbate, and any that ran out of memory. The references' had like inputs, and are left out with their warnings. The first steps were stopped after six on purpose, which the DFT code can call a failure.", "run_times": ["run in the DFT code that needed more memory, 3 runs: 47 to 149 s each on 8 vCPUs (AMD EPYC).", "relaxations with a learned potential, and not DFT (180 atoms): 55 s on one shared H100.", "search for poses with the learned potential PET-MAD-S 1.6.0 and D3 (180 atoms): 3,444 s on 16 vCPUs (AMD EPYC).", "r²SCAN+rVV10 first steps from several poses in the DFT code, 3 runs (180 atoms): 232 to 531 s each on 8 vCPUs (AMD EPYC).", "r²SCAN+rVV10 relaxation, 4 runs (180 atoms): 209 to 405 s each on 8 vCPUs (AMD EPYC).", "r²SCAN+rVV10 single point, 2 runs (180 atoms): 87 to 152 s each on 16 vCPUs (AMD EPYC, Intel Xeon).", "rev-vdW-DF2 and RPBE single points (180 atoms): 44 s on 8 vCPUs (AMD EPYC).", "HSE06 single point (180 atoms): 13 s on one H200.", "ωB97M-V single point (180 atoms): 20 s on one H200."]}